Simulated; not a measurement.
{"formula": "Pd3AgBi", "space_group": "P2_1/m", "property": "Bader charges", "method": {"name": "r²SCAN, with Bader's analysis of the density", "program": "our DFT code", "known_error": "In our tests on over 100 crystals, our DFT code's and VASP's mean charges of an element differed by 0.01 e in the median, and by about 0.3 e at most, in perchlorates, where our DFT code's match a calculation with all the electrons."}, "notes": ["A Bader charge is not an oxidation state: in a salt it's usually smaller, and in an alloy it also counts how the atoms share the space.", "Our own script averages the atoms' charges, and gives any maximum of the density on a bond between two like atoms of a non-metal or metalloid to those atoms.", "Electrons between the atoms, as in an electride, count as an atom's unless the density has a maximum there.", "The values leave out spin–orbit coupling."], "values": {"mean_charges_e": {"Pd": -0.22, "Ag": 0.08, "Bi": 0.59}, "mean_basin_volumes_Å3": {"Pd": 16.9, "Ag": 16.2, "Bi": 19.5}}, "structure": {"cell": {"a": 5.114, "b": 4.671, "c": 7.645, "beta": 108.5}, "sites": [["Pd", "2e", 0.0346, 0.25, 0.3974], ["Pd", "2e", 0.4283, 0.25, 0.2004], ["Pd", "2e", 0.8364, 0.25, 0.9951], ["Ag", "2e", 0.6321, 0.25, 0.5873], ["Bi", "2e", 0.2312, 0.25, 0.8016]], "relaxed_in": "r²SCAN", "starting_structure": "a calculated one from the Alexandria database"}, "ground_state": {"method": "r²SCAN", "program": "our DFT code", "energy_above_hull_meV_per_atom": 24, "magnetic_order": "none"}, "run_times": {"this_property": ["Our DFT code, r²SCAN single point with Bader charges (10 atoms, 490 k-points): 21 s on 16 vCPUs (AMD EPYC)."]}}